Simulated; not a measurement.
{"property": "capture of carriers at a defect's level", "host": "monoclinic HfO₂", "formula": "HfO2", "space_group": "P2_1/c", "defect": "Nb on a site of Hf next to Sr on a site of Hf", "symbol": "Nb_Hf–Sr_Hf", "level": "(+1/0)", "series": ["Capture at the levels of Nb_Hf–Sr_Hf in monoclinic HfO₂", "Capture at the (+1/0) level of Nb_Hf in monoclinic HfO₂, alone and with a neighbouring defect", "Capture at the (+1/0) level of Sr_Hf in monoclinic HfO₂, alone and with a neighbouring defect"], "method": "Every value is calculated by DFT, and not measured, in our plane-wave PAW DFT code. Each is under its method's name: the screened hybrid HSE06; DD-r²SCAN, which is r²SCAN with a share of 1/ε∞ = 0.22 of unscreened exact exchange; the middle-range hybrid HISS; or plain r²SCAN, whose gap is too narrow. The cell has 144 sites, on r²SCAN's lattice, with one mean-value k-point and smooth cutoffs centred on 510 eV (HSE06 and HISS) and 540 eV (DD-r²SCAN and r²SCAN). Each charge's start came from a search of many sites, shapes and spins in r²SCAN and HSE06, on an earlier build. HSE06 relaxed those starts. To find two states that a downhill path joins, one charge's structure is then given the other charge and relaxed. Each method relaxed both states at those spins, and followed each along the line through the minima, with closed shells kept unpolarised. Lower electronic states were searched for at both minima's structures, and not at the other points. The points take a looser SCF tolerance than the default, which moved a test's energy by under 0.2 meV. Where the carrier leaves its orbital on the defect, the difference of the two curves is extended as a straight line. Levels have Kumagai and Oba's correction (Phys. Rev. B 89, 195205), and count from that method's own band edges. The ions beyond the cell are added, as a second vibration that a point charge displaces, to the relaxation energies, Huang–Rhys factors, light, barriers and cross-sections. Cross-sections follow Alkauskas, Yan and Van de Walle (Phys. Rev. B 90, 075202), on each method's anharmonic curves. All take HSE06's electron–phonon coupling with the bands within 26 meV of the edge, uncorrected for the cell's charge, and a point charge's Sommerfeld factor at HSE06's harmonic mean mass. That analysis is by our own code. There is no spin–orbit coupling, dispersion term, vibrational entropy or narrowing of the gap by vibrations.", "lab_check": {"result": "This kind missed most of the marks that were set before it was compared with measurements. Only its levels passed. The figures are HSE06's, mostly for Si, Ge and GaN, and no gate oxide or silicon nitride was checked.", "levels": "Passed in HSE06 and DD-r²SCAN, and missed in the other two. 55 of 57 were found, and missed by 0.13 eV on average (10% of the gap), and by up to 0.67. DD-r²SCAN's missed by 0.13, HISS's by 0.18 and r²SCAN's by 0.28. Differences within a host missed by 0.14 eV, which is 90% of their mean size, though those over 0.2 eV had the right sign in 93% of pairs. The only three in oxides (Ga₂O₃ and ZnO) were all about 0.4 eV too shallow (34 to 71% of their depth). HSE06's gaps of GaN and AlN are 8% too narrow, and the other hybrids' 5 to 16% too wide. Oxides' gaps may be further off.", "relaxation_energies": "Missed. 20 were too large by 0.17 eV on average (53% of the measured mean), as an offset and not a factor, and the other hybrids' were larger still. In GaN about 0.07 eV of that comes from how the measured ones are defined. Changes within a host were good to 28%, and those over 0.1 eV had the right sign in 96% of pairs. Ten phonon energies were 37% too low, largely as they leave out the ions beyond the cell.", "light": "Missed. All 16 energies were too low, by 0.45 eV on average (17%; DD-r²SCAN's missed by 12% and HISS's by 11%) and by up to 1.3 in ZnO, though changes over 0.2 eV within a host all had the right sign. Ten widths in GaN were within 11% on average, but their order was unreliable.", "cross_sections": "Missed badly. 30 of 44 got a value. The 16 that release under three times their relaxation energy were off by a median factor of 10, and by up to 10⁵. The other 14 were off by a median factor of about 6,000, and by up to 10¹⁰ or more, nearly all too low, as were all 7 at attractive centres.", "barriers": "Missed. The cross-sections' own had a value for only 11, which missed by 0.02 eV on average, or as much as their size. Of the 16 classical barriers on the curves, 8 were under 0.1 eV, and the rest were 0.12 to 2.3 eV. So a high barrier or a small cross-section here doesn't show that the real capture is slow."}, "known_error": "A random sample, of 69 levels of 25 defects, was repeated in HSE06 in a cell about twice as large, at one k-point. In gaps over 2 eV the levels moved by 0.3% of the gap on average, the relaxation energies by 1.5% of their mean and the barriers by 5% of theirs. In narrower gaps those were 1.3%, 7% and 27%, the last mostly in a few cases. Cross-sections typically moved under twofold, but at worst by over 10⁵ (in Ge). By the later, fuller set of those repeats, about one in nine distances between the minima, and one in seven Huang–Rhys factors, moved by 10% or more. Searching 26 crossings in all coordinates changed their barriers by about 20% of their mean, and lowered 5 by over 0.1 eV. In a small cell, VASP's HSE06 repeated 172 sums of the two relaxation energies to 0.3% of their mean in the wider gaps, and to 0.5% in the narrower. In one more it ended in another electronic state, and was 55% higher. A barrier that rests on an extended curve is rough. Searching 61 defects again, with three times the random moves, found a lower state at 7 of their 183 stable charges (4%).", "definitions": "Q is the mass-weighted distance along the straight line from the higher charge's minimum (x = 0) to the lower's (x = 1). A charge's relaxation energy is its energy at the other's structure above its own minimum. Its phonon energy is from the cell's curvature along Q about that minimum, and its Huang–Rhys factor counts the phonons in its relaxation. A barrier on the curves is the least classical energy at which the two states meet, with the carrier at its band's edge. Tunnelling or a crossing off the line can make a real activation energy far lower, and a repulsive centre's field adds to it. Marcus's is (released − λ)²/4λ, for the mean relaxation energy λ, where the two are within twofold. A capture is inverted if it releases more than the final charge's relaxation energy. Light's energies are vertical ones, between the level and that band's edge. They're given where they lie in the gap and both charges keep the carrier on the defect, and don't show that it glows. A width is at half height, for a Gaussian. It takes one vibration along the line for all those in the cell, and so is narrower than they would give wherever soft and stiff ones both take part. A cross-section is for direct capture by many phonons alone, into one final structure, and is the coefficient over √(3kT/m), with the density-of-states mass. It leaves out capture through excited or hydrogen-like states, other vibrations, Auger capture and light, so a real one can be far larger. The carrier is taken to be in its band, though many oxides trap holes by themselves. A host's atom between the sites, with an empty site beside it, has sometimes just swung aside by about 1 Å, with its bonds whole. A small v is a vacancy.", "notes_with_values_in_HSE06_unless_they_name_another_method": ["In this host HSE06 traps a hole with no defect, about 0.11 eV from its band's edge. So a defect binds one only by as much as its level is deeper than that.", "Some of these results are doubtful; see the notes after them."], "band_gap_eV": {"HSE06": 5.72, "DD-r²SCAN": 6.58, "HISS": 6.58, "r²SCAN": 4.59}, "level_above_valence_band_eV": {"HSE06": 1.01, "DD-r²SCAN": 1.29, "HISS": 1.58, "r²SCAN": 0.01}, "distance_between_the_minima_u½Å": {"HSE06": 4.87, "DD-r²SCAN": 4.88, "HISS": 5.05, "r²SCAN": 5.03}, "longest_move_of_an_atom_Å": {"HSE06": 0.51, "DD-r²SCAN": 0.51, "HISS": 0.55, "r²SCAN": 0.5}, "part_of_each_relaxation_energy_from_ions_beyond_the_cell_eV": 0.28, "states": [{"charge": 1, "net_spin_μB": 0, "structure_in_HSE06": "One Nb lies on a 7-fold site of Hf, with 7 O at 1.83 to 2.28 Å. One Sr lies 0.30 Å from a 7-fold site of Hf, with 7 O at 2.31 to 2.73 Å. Those two atoms are 3.93 Å apart. Of the host's other atoms, these have drawn together: O–Hf from 3.57 to 2.87 Å and O–O from 2.53 to 1.46 Å.", "relaxation_is_a_rough_one_from_an_extended_curve_in": "HSE06, DD-r²SCAN and HISS", "relaxation_energy_eV": {"HSE06": 2.29, "DD-r²SCAN": 2.45, "HISS": 3.04, "r²SCAN": 0.89}, "phonon_energy_meV": {"HSE06": 44, "DD-r²SCAN": 44, "HISS": 46, "r²SCAN": 39}, "Huang_Rhys_factor": {"HSE06": 49.0, "DD-r²SCAN": 53.0, "HISS": 63.0, "r²SCAN": 19.0}}, {"charge": 0, "net_spin_μB": 1, "structure_in_HSE06": "One Nb lies on a 7-fold site of Hf, with 7 O at 1.83 to 2.26 Å. One Sr lies on a 7-fold site of Hf, with 7 O at 2.32 to 2.46 Å. Those two atoms are 3.95 Å apart.", "relaxation_energy_eV": {"HSE06": 3.98, "DD-r²SCAN": 4.1, "HISS": 3.89, "r²SCAN": 3.81}, "phonon_energy_meV": {"HSE06": 31, "DD-r²SCAN": 31, "HISS": 31, "r²SCAN": 27}, "Huang_Rhys_factor": {"HSE06": 120.0, "DD-r²SCAN": 130.0, "HISS": 120.0, "r²SCAN": 130.0}}], "electron_capture": {"reaction": "Nb_Hf–Sr_Hf(+1) + e⁻ → Nb_Hf–Sr_Hf(0)", "centre": "attractive", "energy_released_eV": {"HSE06": 4.71, "DD-r²SCAN": 5.29, "HISS": 4.99, "r²SCAN": 4.57}, "barrier_rests_on_an_extended_curve_in": "HSE06, DD-r²SCAN, HISS and r²SCAN", "barrier_on_the_curves_eV": {"HSE06": 0.01, "DD-r²SCAN": "0.1 to 0.2, by where the extension begins", "HISS": 0.01, "r²SCAN": "0.0 to 0.3, by where the extension begins"}, "Marcus's_barrier_eV": {"HSE06": 0.2, "DD-r²SCAN": 0.31, "HISS": 0.17}, "emitted_light_eV": {"HSE06": 0.73, "DD-r²SCAN": 1.19, "HISS": 1.1, "r²SCAN": 0.76}, "no_cross_section": "No usable electron–phonon coupling was obtained."}, "hole_capture": {"reaction": "Nb_Hf–Sr_Hf(0) + h⁺ → Nb_Hf–Sr_Hf(+1)", "centre": "neutral", "energy_released_eV": {"HSE06": 1.01, "DD-r²SCAN": 1.29, "HISS": 1.58, "r²SCAN": 0.01}, "Marcus's_barrier_eV": {"HSE06": 0.36, "DD-r²SCAN": 0.3, "HISS": 0.25}, "absorbed_light_that_frees_the_carrier_eV": {"HSE06": 4.99, "DD-r²SCAN": 5.39, "HISS": 5.47, "r²SCAN": 3.83}, "no_cross_section": "No usable electron–phonon coupling was obtained."}, "agreement_between_methods": {"the_level_lies": {"in the gap's lower half": "HSE06, DD-r²SCAN, HISS and r²SCAN"}, "the_lower_barrier_on_the_curves_is": {"the electron's": "HSE06 and HISS"}, "the_electron's_capture_is": {"inverted": "HSE06, DD-r²SCAN, HISS and r²SCAN"}, "the_hole's_capture_is": {"not inverted": "HSE06, DD-r²SCAN, HISS and r²SCAN"}, "range_of_λ_among_the_hybrids_as_percent_of_its_mean": 10}, "atoms_in_HSE06": {"orbital_that_takes_the_carrier": "By Löwdin's projections at x = 0.4 and one k-point, which can make like atoms differ, it has 44% on O14 (mostly p) and 43% on O13 (mostly p), and 6% on the half of the atoms that is furthest from the defect.", "bonds_and_near_distances_that_change_most_Å_from_+1_to_0": ["O13–O14 1.462 → 2.083", "O13–Sr1 2.731 → 2.364", "Hf2–O14 2.681 → 2.447", "O13–Hf1 2.867 → 3.077", "Hf3–O14 2.368 → 2.192", "Hf2–O15 2.002 → 2.106"], "columns": "atom | place at x = 0, in Å from the defect's middle | move to x = 1, in Å | moments at x = 0 and 1, in μB | Bader charges likewise", "nearest_atoms": ["Nb1 | -1.33 1.43 0.19 | 0.00 -0.01 0.00 | 0.00 0.00 | 2.92 2.92", "Sr1 | 1.33 -1.43 -0.19 | 0.12 0.07 -0.02 | 0.00 0.03 | 1.62 1.61", "O1 | 0.19 0.45 0.48 | 0.02 0.02 -0.01 | 0.00 0.00 | -1.22 -1.21", "O2 | -0.23 2.85 -0.48 | -0.01 0.01 0.01 | 0.00 0.00 | -1.28 -1.29", "O3 | -1.98 0.02 -1.18 | -0.02 -0.01 0.00 | 0.00 0.00 | -1.36 -1.36", "O4 | -2.88 2.46 1.12 | 0.00 -0.01 0.00 | 0.00 0.00 | -1.37 -1.37", "O5 | -0.67 2.03 2.08 | 0.00 -0.01 0.01 | 0.00 0.00 | -1.32 -1.32", "O6 | -2.48 2.44 -1.45 | 0.00 -0.01 0.01 | 0.00 0.00 | -1.38 -1.38", "O7 | -2.43 -0.17 1.40 | 0.02 0.00 -0.01 | 0.00 0.00 | -1.39 -1.39", "O8 | 2.34 -2.86 1.32 | -0.01 0.00 0.00 | 0.00 0.00 | -1.39 -1.40", "O9 | 0.75 -0.56 -2.33 | -0.01 -0.01 -0.03 | 0.00 0.00 | -1.34 -1.34", "O10 | 2.74 -2.92 -1.48 | 0.03 -0.01 -0.02 | 0.00 0.00 | -1.40 -1.39", "O11 | 2.67 -0.13 1.47 | 0.03 0.02 0.02 | 0.00 0.00 | -1.40 -1.40", "O12 | 3.18 -0.07 -1.31 | 0.04 0.02 -0.02 | 0.00 0.00 | -1.40 -1.40", "O13 | -1.10 -2.48 -0.82 | 0.42 0.19 0.22 | 0.00 0.51 | -0.76 -1.03", "Hf1 | -3.56 -1.16 -0.18 | 0.03 -0.05 -0.04 | 0.00 0.00 | 2.77 2.78", "Hf2 | -1.38 -4.11 0.45 | -0.02 0.14 -0.15 | 0.00 0.00 | 2.75 2.76", "O14 | -2.40 -2.58 -1.50 | -0.13 -0.14 0.01 | 0.00 0.39 | -0.75 -1.16", "Hf3 | -3.14 -4.33 -2.91 | 0.00 0.03 0.03 | 0.00 0.02 | 2.76 2.77", "O15 | -2.48 -5.45 1.45 | 0.03 0.04 -0.04 | 0.00 0.00 | -1.40 -1.41"]}, "curves_in_HSE06": {"columns": "x | Q in u½Å | the cell's energy in eV above its own minimum, of Nb_Hf–Sr_Hf(+1) | of Nb_Hf–Sr_Hf(0). Brackets mark a point that the curve leaves out, as one charge's electrons are changing their state there or before it, and a dash one that wasn't obtained.", "points": ["-0.54 | -2.64 | 2.650 | (6.375)", "-0.42 | -2.07 | 1.444 | (5.164)", "-0.30 | -1.46 | 0.635 | (4.349)", "-0.18 | -0.90 | 0.217 | (3.926)", "0.00 | 0.00 | 0.000 | (3.699)", "0.20 | 0.97 | 0.181 | 2.404", "0.40 | 1.95 | 0.605 | 1.234", "0.60 | 2.92 | 1.111 | 0.501", "0.80 | 3.90 | 1.540 | 0.115", "1.00 | 4.87 | (1.793) | 0.000", "1.22 | 5.93 | (1.940) | 0.115", "1.50 | 7.31 | (2.129) | 0.561", "1.82 | 8.87 | – | 1.378", "2.15 | 10.48 | – | 2.737"]}, "host_crystal": {"primitive_cell_Å": ["5.1136 0.0000 -0.0068", "0.0000 5.1816 0.0000", "-0.8647 0.0000 5.2237"], "supercell_matrix": [[-1, 2, -1], [1, 2, 1], [2, -1, -1]], "nearest_image_Å": 12.4, "means_over_directions_in_r²SCAN": {"optical_permittivity": 4.55, "static_permittivity": 17.6, "mean_longitudinal_optical_phonon_meV": 83}, "masses_of_one_band_and_valley_in_HSE06": {"electron": {"density_of_states": 1.6, "harmonic_mean": 1.3}, "hole": {"density_of_states": 3.1, "harmonic_mean": 2.7}}}, "notes_on_the_results": {"notes_with_values_in_HSE06_unless_they_name_another_method": ["At the other charge's structure Nb_Hf–Sr_Hf(+1) has a lower electronic state than the one whose values are given: by 0.46 eV in r²SCAN (net spin 2 μB).", "Nb_Hf–Sr_Hf(0) is never the lowest charge (a negative U), by at least 0.03 eV: +1 and -1 are equal at 0.99 eV from the valence band's edge.", "When the lowest Nb_Hf–Sr_Hf(+1) was given an electron, it relaxed to a state 2.59 eV above the lowest Nb_Hf–Sr_Hf(0).", "In HSE06, DD-r²SCAN, HISS and r²SCAN the carrier changes its orbital on the defect between the minima. The curves keep to one orbital, so barriers beyond that change are less sure.", "In r²SCAN the relaxation energy of Nb_Hf–Sr_Hf(+1) is from a calculated point that the curves leave out, where the carrier has partly spread. The extended curve passes above it, at 1.63 eV, since the spreading lowers that point and the extension can overshoot."]}, "run_times": ["HSE06 relaxation and search for lower electronic states in our DFT code, 4 runs (144 atoms): 33 to 55 s each on one H100.", "HSE06 in our DFT code: both charges' relaxations, the points of both curves, and the searches for lower electronic states (144 atoms): 323 s on one H100.", "HSE06 relaxation of the perfect supercell, and band edges in the primitive cell, in our DFT code (144 atoms): 19 s on one H200.", "HSE06 electron–phonon couplings with the band edges in our DFT code (144 atoms): 74 s on one H100.", "DD-r²SCAN in our DFT code: both charges' relaxations, the points of both curves, and the searches for lower electronic states (144 atoms): 414 s on one H100.", "DD-r²SCAN relaxation of the perfect supercell, and band edges in the primitive cell, in our DFT code (144 atoms): 17 s on one H200.", "HISS in our DFT code: both charges' relaxations, the points of both curves, and the searches for lower electronic states (144 atoms): 466 s on one H100.", "HISS relaxation of the perfect supercell, and band edges in the primitive cell, in our DFT code (144 atoms): 49 s on one H200.", "r²SCAN in our DFT code: both charges' relaxations, the points of both curves, and the searches for lower electronic states (144 atoms): 1,631 s on 32 vCPUs (AMD EPYC 9755).", "r²SCAN relaxation of the perfect supercell, and band edges in the primitive cell, in our DFT code (144 atoms): 20 s on 32 vCPUs (AMD EPYC)."]}